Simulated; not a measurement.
{"step": "H in the O vacancy + H on a nearby anion → the vacancy + H₂, in a cell of charge +2", "site": "a vacancy of O", "place": "0.1 Å into the amorphous SiO₂ from interface 2, amorphous InGaZnO₄ over amorphous SiO₂", "stack": "amorphous SiO₂ on amorphous InGaZnO₄", "series": ["the reactions of one O vacancy (at O180, a vacancy of O) in a stack of amorphous SiO₂ on amorphous InGaZnO₄, by the reagent", "the step H in the O vacancy + H on a nearby anion → the vacancy + H₂, in a cell of charge +2, at the O vacancy of amorphous SiO₂ in a stack of amorphous SiO₂ on amorphous InGaZnO₄, by its depth at interface 2, amorphous InGaZnO₄ over amorphous SiO₂"], "model": "The clean cell has 245 atoms and is 11.0 × 11.0 Å in the plane. It repeats 14 Å of amorphous InGaZnO₄ and 12 Å of amorphous SiO₂, with no vacuum. The periodic stack has 14 Å of amorphous InGaZnO₄ and 12 Å of amorphous SiO₂, with two abrupt interfaces and no hydrogen. Both glasses were melted and quenched together, with walls to keep their cations from mixing, on the learned potential NEP89, and then annealed on the learned potential PET-MAD, while a restraint kept the layers from polarising along the normal. This one was chosen from 8 that r²SCAN relaxed, by their energies, gaps, built-in fields and odd coordinations. r²SCAN aged it by keeping whichever of 644 local disturbances lowered it, and relaxed its atoms and its period at a fixed area. The disorder of so small a cell leaves a built-in field of about 0.6 V/nm in the amorphous SiO₂, in r²SCAN. It is one model of many possible local structures.", "method": "Plane-wave PAW DFT in our DFT code, with waves that fade out about a cutoff of 510 eV and end at 561, the one k-point (¼, ¼, ¼) and 0.01 eV of Gaussian smearing. A model of springs sketched routes for this step, with its possible partners and the sides from which they meet. A learned potential followed those, and proposed 4 routes. The meta-GGA r²SCAN took a single point at each one's top, and relaxed the ends of the lowest 2, with all atoms free in a fixed lattice. It ran a climbing-image nudged elastic band of five inner images on 1 of them. The screened hybrid HSE06 then relaxed that route's ends and band again. The values in the double range-separated hybrid HISS are single points on HSE06's structures. A charge's periodic images are removed by this study's own solution of Komsa and Pasquarello's model for layered dielectrics. A band edge is the bulk's in the same functional, lined up by the potential in its layer. Every functional's start, top and end were solved with a search for lower electronic states. This is one step at one site of one model, and another mechanism can be lower. The energies have no vibrations, tunnelling or temperature.", "known_errors": "Against 10 measured activation energies of H₂'s reaction with dangling bonds and of the H's loss, with zero-point terms, HSE06 was 0.35 eV off on average (16% of their size). That missed our marks, but beat predicting no change between like cases. The others' mean misses were: HISS 0.36 eV (17%), r²SCAN 0.39 eV (18%). At the Si and Ge of a channel, its barriers counted from H₂ in the gas were on average 0.33 eV too low (21%), and its energies to free an H atom 0.48 eV too high (18%). Some of the measured barriers count from H₂ dissolved in the oxide, which could move that first error by 0.1 eV (6%) either way. Those are all in Si, SiGe, SiC or SiO₂, and no other material's, passivant's or step's energy was checked. In 162 cases drawn at random, a wider search from another seed found a top over 0.1 eV lower in r²SCAN for 11, by up to 1.05 eV (65% of its barrier). In 124 cases, VASP's r²SCAN barrier on the same structures differed by 0.01 eV on average (0.9%).", "notes": ["In HSE06 the end reacted as it relaxed, so it was relaxed again with Si170–H246, In39–H246 and In34–H246 held apart, at about a learned potential's distance. It is no minimum, and energies that count from it depend on that distance.", "In HSE06 and r²SCAN the program warned that the band's barrier is doubtful.", "In HSE06 and r²SCAN no point of the path is higher than its end, which stands for the top.", "The two paths differ in whether Zn51–O201 changes, so some of the functionals' spread may come from that."], "conventions": "The reaction energy is the end's less the start's. Each is this route's own local minimum, with the reactants or the products side by side, and their lowest form can lie well under it. Atoms keep their numbers in the clean stack, but for added ones and the site's own H, which follow those, and z runs across the layers. Each near atom is given in one periodic image, so a bond may cross the cell's edge. An IAO charge is an atom's charge in our DFT code's intrinsic atomic orbitals. This thin cell's gap is wider than the bulk's, so it can hold a carrier on atoms that it would leave in a thick layer.", "bonds_in_HSE06": {"broken": ["Si170–H246", "O201–H247"], "formed": ["Ga6–O201", "Ga12–O201", "H246–H247"]}, "barrier_eV": {"HSE06": 2.0, "HISS": 2.1, "r²SCAN": 1.86}, "reverse_barrier_eV": {"HSE06": 0.0, "HISS": 0.0, "r²SCAN": 0.0}, "reaction_energy_eV": {"HSE06": 2.0, "HISS": 2.1, "r²SCAN": 1.86}, "agreement_of_the_functionals": {"spread_of_the_barrier": "0.24 eV, or 12% of HSE06's barrier", "all_give_the_reaction_energy_one_sign": true}, "paths": {"HSE06": {"distance_along_it_angstrom": [0.0, 0.45, 0.77, 1.16, 1.54, 1.94, 2.32], "uncorrected_energy_eV": [0.0, 0.01, 0.05, 0.18, 1.02, 1.83, 1.86], "lengths_angstrom": {"Ga6–O201": [2.44, 2.39, 2.32, 2.22, 2.1, 2.02, 1.98], "Ga12–O201": [2.8, 2.78, 2.73, 2.7, 2.6, 2.29, 2.09], "In34–H246": [2.96, 2.99, 3.04, 3.16, 3.26, 3.23, 3.11], "In39–H246": [3.02, 3.02, 3.04, 3.12, 3.15, 3.09, 2.96], "Si170–H246": [1.51, 1.51, 1.51, 1.51, 1.64, 1.84, 2.06], "O198–H247": [2.12, 2.1, 2.12, 2.22, 2.28, 2.27, 2.3], "O201–H247": [0.96, 0.96, 0.96, 0.97, 1.19, 1.69, 2.05], "H246–H247": [1.77, 1.75, 1.66, 1.46, 1.09, 0.83, 0.77]}}, "r²SCAN": {"distance_along_it_angstrom": [0.0, 0.32, 0.84, 1.21, 1.62, 2.06, 2.49], "uncorrected_energy_eV": [0.0, 0.01, 0.06, 0.16, 0.64, 1.68, 1.74], "lengths_angstrom": {"Ga6–O201": [2.4, 2.39, 2.29, 2.2, 2.11, 2.01, 1.96], "Ga12–O201": [2.79, 2.79, 2.69, 2.62, 2.55, 2.24, 2.05], "In34–H246": [2.94, 2.95, 3.05, 3.14, 3.28, 3.26, 3.11], "In39–H246": [3.02, 3.0, 3.02, 3.09, 3.16, 3.11, 2.96], "Zn51–O201": [2.03, 2.03, 2.1, 2.22, 2.26, 2.29, 2.34], "Si170–H246": [1.51, 1.51, 1.51, 1.51, 1.59, 1.82, 2.06], "O198–H247": [2.12, 2.09, 2.13, 2.22, 2.31, 2.31, 2.33], "O201–H247": [0.96, 0.96, 0.97, 0.97, 1.08, 1.62, 2.04], "H246–H247": [1.83, 1.85, 1.69, 1.54, 1.18, 0.86, 0.77]}}}, "hydrogen's_vibrations_in_r²SCAN": {"moving_atoms_with_all_others_held": ["H246", "H247"], "harmonic_modes_per_cm": {"start": [644, 793, 871, 901, 1992, 3622], "top": [338, 435, 577, 601, 895, 3861], "end": [338, 435, 577, 601, 895, 3861]}, "zero_point_energy_to_add_eV": {"barrier": {"H": -0.131, "D": -0.093}, "reverse_barrier": {"H": 0.0, "D": 0.0}, "reaction_energy": {"H": -0.131, "D": -0.093}}}, "electrons_in_HSE06": {"gap of amorphous InGaZnO₄, eV": 2.62, "start": {"iao_charges": {"H246": -0.26, "H247": 0.37, "Si170": 1.6, "In39": 1.26, "In34": 1.32, "O198": -0.94}}, "top": {"iao_charges": {"H246": -0.02, "H247": 0.09, "Si170": 1.81, "In39": 1.25, "In34": 1.31, "O198": -0.92}, "localised orbitals over the valence edge of amorphous InGaZnO₄": [{"eV": 4.87, "spin": "both", "filling": 0.0, "largest_shares": {"Si170": 0.1, "Zn42": 0.04, "O198": 0.04, "O124": 0.04}}]}, "end": {"iao_charges": {"H246": -0.02, "H247": 0.09, "Si170": 1.81, "In39": 1.25, "In34": 1.31, "O198": -0.92}, "localised orbitals over the valence edge of amorphous InGaZnO₄": [{"eV": 4.87, "spin": "both", "filling": 0.0, "largest_shares": {"Si170": 0.1, "Zn42": 0.04, "O198": 0.04, "O124": 0.04}}]}}, "ends_in_HSE06": {"start": [{"atom": "H246", "bonds_angstrom": {"Si170": 1.511}}, {"atom": "H247", "bonds_angstrom": {"O201": 0.961}}, {"atom": "Si170", "bonds_angstrom": {"H246": 1.511, "O124": 1.601, "O94": 1.625, "O198": 1.649}, "bond_angles_degrees": [103.8, 103.9, 106.1, 106.2, 116.5, 118.9]}, {"atom": "In39", "bonds_angstrom": {"O92": 2.087, "O228": 2.123, "O117": 2.173, "O90": 2.174, "O88": 2.197}}, {"atom": "In34", "bonds_angstrom": {"O210": 1.976, "O92": 2.102, "O199": 2.147, "O185": 2.189, "O103": 2.37}}, {"atom": "O198", "bonds_angstrom": {"Si170": 1.649, "Ga6": 1.927, "Zn42": 2.088}, "bond_angles_degrees": [105.8, 117.4, 135.8]}], "end": [{"atom": "H246", "bonds_angstrom": {"H247": 0.773}}, {"atom": "H247", "bonds_angstrom": {"H246": 0.773}}, {"atom": "Si170", "bonds_angstrom": {"O124": 1.566, "O198": 1.576, "O94": 1.581}, "bond_angles_degrees": [113.9, 119.8, 125.9]}, {"atom": "In39", "bonds_angstrom": {"O92": 2.099, "O228": 2.135, "O88": 2.144, "O90": 2.147, "O117": 2.228}}, {"atom": "In34", "bonds_angstrom": {"O210": 1.977, "O92": 2.085, "O199": 2.121, "O185": 2.155, "O103": 2.452}}, {"atom": "O198", "bonds_angstrom": {"Si170": 1.576, "Ga6": 2.034, "Zn42": 2.125}, "bond_angles_degrees": [104.9, 119.4, 133.7]}]}, "near_atoms_in_HSE06_angstrom": {"start": {"H247": [-0.38, -0.06, 0.66], "H246": [0.41, -0.3, -0.91], "O201": [-0.44, 0.42, 1.49], "Si170": [-0.86, -0.02, -1.69], "O198": [-2.09, -0.12, -0.59], "Zn51": [1.19, 1.59, 1.74], "O94": [-0.59, 1.44, -2.35], "Zn57": [0.26, -0.87, 2.85], "O124": [-1.01, -1.29, -2.65], "O117": [0.74, -2.44, 1.66], "Ga6": [-2.73, 0.96, 0.86], "O92": [3.0, -0.23, -0.1], "O213": [-1.05, 2.81, -0.25], "O103": [1.48, 2.56, -1.22], "Si153": [-0.14, 2.83, -1.57], "In39": [2.42, -2.19, 0.31], "Zn42": [-3.07, -1.96, -0.42], "In34": [2.96, 0.84, -1.91], "Ga12": [-1.36, 2.32, 3.32], "O204": [-3.43, -0.3, 2.07], "O90": [1.41, -3.97, -0.43], "Ga8": [2.87, 3.43, -0.32], "O88": [3.34, -2.25, 2.3], "O81": [-4.46, 1.36, 0.11], "Ga3": [1.95, -3.42, 2.78], "O210": [2.78, 1.67, -3.69], "O185": [4.26, 2.24, -0.85], "O228": [3.63, -3.23, -1.1], "O199": [4.24, -0.73, -2.62], "Si155": [2.64, -4.53, -1.32]}, "top, those over 0.1 Å from the start": {"H247": [0.0, 0.0, 0.0], "H246": [0.51, -0.17, -0.55], "O201": [-0.86, 0.68, 1.73], "Si170": [-1.13, 0.09, -1.77], "O198": [-2.21, -0.1, -0.64], "Zn57": [0.06, -0.8, 2.68], "O124": [-0.76, -1.24, -2.52], "O117": [0.67, -2.39, 1.58], "Ga6": [-2.69, 0.95, 1.03], "Si153": [-0.08, 2.91, -1.5], "In34": [3.11, 0.85, -1.91], "Ga12": [-1.28, 2.14, 3.16], "O204": [-3.63, -0.3, 2.09], "Ga3": [1.84, -3.39, 2.73]}, "end, those over 0.1 Å from the start": {"H247": [0.0, 0.0, 0.0], "H246": [0.51, -0.17, -0.55], "O201": [-0.86, 0.68, 1.73], "Si170": [-1.13, 0.09, -1.77], "O198": [-2.21, -0.1, -0.64], "Zn57": [0.06, -0.8, 2.68], "O124": [-0.76, -1.24, -2.52], "O117": [0.67, -2.39, 1.58], "Ga6": [-2.69, 0.95, 1.03], "Si153": [-0.08, 2.91, -1.5], "In34": [3.11, 0.85, -1.91], "Ga12": [-1.28, 2.14, 3.16], "O204": [-3.63, -0.3, 2.09], "Ga3": [1.84, -3.39, 2.73]}}, "run_times": ["r²SCAN relaxation in our DFT code (245 atoms): 102 s on 16 vCPUs (AMD EPYC).", "r²SCAN single point with a search for lower states in our DFT code, 3 runs (245 to 246 atoms): 126 to 146 s each on 16 vCPUs (AMD EPYC).", "sketches of the reaction's routes from a model of springs: 4 s on 2 vCPUs (AMD EPYC).", "searches for saddles and their ends with a learned potential, and not DFT (246 atoms): 61 s on one shared H100.", "r²SCAN single point in our DFT code, 4 runs (246 atoms): 43 to 65 s each on 16 vCPUs (AMD EPYC, Intel Xeon).", "r²SCAN relaxation of a reaction's end in our DFT code, 4 runs (246 atoms): 113 to 388 s each on 16 vCPUs (AMD EPYC, Intel Xeon).", "r²SCAN elastic band in our DFT code (246 atoms): 634 s on 16 vCPUs (AMD EPYC).", "HSE06 relaxation in our DFT code (245 atoms): 22 s on one H200.", "HSE06 single point with a search for lower states in our DFT code, 3 runs (245 to 246 atoms): 35 to 39 s each on one H200.", "HSE06 relaxation of a reaction's end in our DFT code (246 atoms): 524 s on 16 vCPUs (AMD EPYC).", "HSE06 relaxation of a reaction's end in our DFT code, 2 runs (246 atoms): 19 to 43 s each on one H200.", "HSE06 elastic band in our DFT code (246 atoms): 58 s on one H200.", "HISS single point with a search for lower states in our DFT code, 3 runs (245 to 246 atoms): 52 to 61 s each on one H200.", "r²SCAN displacements of hydrogen in our DFT code, 2 runs (246 atoms): 294 to 474 s each on 16 vCPUs (AMD EPYC, Intel Xeon)."]}